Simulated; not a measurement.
{"material": "amorphous Y₂O₃ on Si₃Ge", "family": "amorphous insulators on silicon, germanium and other cubic channels", "design": {"channel": "Si3Ge", "host": "Y", "guest": null, "share": 0.3, "nitrogen": 0}, "what": "one periodic stack of partly crystallised Y₂O₃ and Si₃Ge(001), with two interfaces", "formula": "Y44Ge24O82Si64", "method": "A stack is periodic, with two abrupt interfaces on Si₃Ge(001), and has no native oxide, interlayer, hydrogen or fixed charge. The insulator has just enough extra anions to take the electrons of the faces' cut bonds. The channel is an unstrained, ordered cell of eight atoms, and not a random alloy. The insulator was melted and quenched between the faces by the learned potential PET-MAD, with every mass set to 25 u, under restraints that keep the channel whole, its back bonds free of anions, the anions apart and the film unpolarised. Then r²SCAN relaxed it for up to about eight steps at one k-point, with the channel's inner planes held, and lined up the two sides by the potentials at their atoms. The insulator's edges are medians over 6 cells of the glass alone, which PET-MAD quenched and r²SCAN relaxed. They are from PBE0 with 1/ε∞ of exact exchange, in one snapshot of PET-MAD's zero-point and 300 K vibrations. The channel's edges are HSE06's at r²SCAN's lattice, with the valence edge raised as spin–orbit coupling raises r²SCAN's. The code is our DFT code, but for the channel's lattice and spin–orbit shift and the glass's ε∞, which are VASP's.", "check_against_measurements": {"summary": "This method failed its check, against internal photoemission from one group on 12 channels and photoemission from seven groups on silicon. Between channels, a change in the insulator's conduction edge over the channel's valence edge was 0.68 eV off (root mean square), where 0.5 was allowed and predicting no change gives 0.70. A change of insulator was 0.69 eV off for electrons, against 0.64, and 0.87 for holes, against 0.92. Without silica, both were about twice as far off as predicting no change. Against internal photoemission, the conduction edges of insulators other than silica lay 0.5 eV too low on silicon, on average, and 0.5 eV too high on germanium. Barriers for holes were 0.7 eV too high on average, and Al₂O₃'s and HfO₂'s on silicon 0.9 to 2.3 eV too high. Nine of the alloy channels weren't compared, SiGe among them. The channel's gap, which the barrier for electrons subtracts, is unchecked, as are the density, the permittivity and the bonds.", "properties": {}}, "caveats": ["The potential feels no long-range field, and it sets where the ions near the interface end up, and so the interface's dipole. Melting eight pairs again in r²SCAN moved their mean barriers by up to 0.7 eV, and the standard errors leave that out.", "A stack has a gap if r²SCAN gives it over 0.3 eV at its one k-point. The others are averaged in, and the mean is unsound if they are the majority.", "By our own rule, a cell is partly crystallised if its cations' strongest Bragg peak is over half a perfect crystal's. Glassy ones have 0.15 to 0.4 of it, and some lie between.", "The hybrid's gaps of these glasses can miss those of real films by about 2 eV either way. Silica's is 9.9 eV against a measured 8.9 (Afanas'ev and Stesmans, 2000)."], "against_photoemission": "This very pair wasn't compared. In the check's Y₂O₃ on Si, the insulator's conduction edge over the channel's valence edge is 0.13 eV below the median of 2 series of measurements (whose values span 0.4 eV), and the barrier for holes is 0.14 eV below the median of 2 series of measurements (whose values span 0.8 eV). This design may miss by another amount.", "this_stack": {"electron_barrier_ev": 1.507, "hole_barrier_ev": 3.04, "r2scan_gap_at_one_k_point_ev": 1.037}, "mean_of_all_stacks": {"electron_barrier_ev": 1.724, "hole_barrier_ev": 2.824, "percent_with_a_gap": 100.0}, "partly_crystallised": true, "strongest_bragg_peak_of_the_cations": 0.553, "mean_atom_of_the_channel_faces": {"bonds_to_insulator_anions": 2.125, "bonds_to_insulator_cations": 0.0, "bonds_along_the_face": 0.0, "share_with_under_four_bonds": 0.0}, "largest_force_left_ev_angstrom": 0.071, "quench_ps": 13.8, "structure_from_learned_potential": {"lattice_angstrom": [[10.99, 0.0, 0.0], [0.0, 10.99, 0.0], [0.0, 0.0, 31.199]], "sites_fractional": [["Si", 0.0294, 0.0351, 0.4416], ["Si", 0.2293, 0.2519, 0.4326], ["Si", 0.0167, 0.5116, 0.4382], ["Si", 0.2272, 0.7237, 0.4414], ["Si", 0.5173, 0.0244, 0.4431], ["Si", 0.7221, 0.2333, 0.4406], ["Si", 0.5088, 0.5362, 0.4435], ["Si", 0.7425, 0.7151, 0.4465], ["Ge", 0.1135, 0.3775, 0.3901], ["Si", 0.3781, 0.1304, 0.3973], ["Ge", 0.1228, 0.8766, 0.3995], ["Si", 0.3772, 0.6365, 0.3961], ["Ge", 0.613, 0.3801, 0.4001], ["Si", 0.875, 0.1304, 0.3992], ["Ge", 0.6303, 0.8714, 0.404], ["Si", 0.8751, 0.6233, 0.3968], ["Si", 0.9918, 0.2458, 0.3504], ["Ge", 0.2536, 0.0001, 0.3532], ["Si", 0.9979, 0.7513, 0.3532], ["Ge", 0.2551, 0.5045, 0.3514], ["Si", 0.4986, 0.2525, 0.3524], ["Ge", 0.7522, 0.9976, 0.3549], ["Si", 0.5046, 0.757, 0.3535], ["Ge", 0.749, 0.4974, 0.3531], ["Si", 0.1236, 0.1264, 0.3082], ["Si", 0.3764, 0.3736, 0.3082], ["Si", 0.1236, 0.6264, 0.3082], ["Si", 0.3764, 0.8736, 0.3082], ["Si", 0.6236, 0.1264, 0.3082], ["Si", 0.8764, 0.3736, 0.3082], ["Si", 0.6236, 0.6264, 0.3082], ["Si", 0.8764, 0.8736, 0.3082], ["Si", 0.9986, 0.0014, 0.2652], ["Si", 0.2514, 0.2486, 0.2652], ["Si", 0.9986, 0.5014, 0.2652], ["Si", 0.2514, 0.7486, 0.2652], ["Si", 0.4986, 0.0014, 0.2652], ["Si", 0.7514, 0.2486, 0.2652], ["Si", 0.4986, 0.5014, 0.2652], ["Si", 0.7514, 0.7486, 0.2652], ["Ge", 0.1236, 0.3736, 0.2211], ["Si", 0.3764, 0.1264, 0.2211], ["Ge", 0.1236, 0.8736, 0.2211], ["Si", 0.3764, 0.6264, 0.2211], ["Ge", 0.6236, 0.3736, 0.2211], ["Si", 0.8764, 0.1264, 0.2211], ["Ge", 0.6236, 0.8736, 0.2211], ["Si", 0.8764, 0.6264, 0.2211], ["Si", 0.9986, 0.2486, 0.1761], ["Ge", 0.2514, 0.0014, 0.1761], ["Si", 0.9986, 0.7486, 0.1761], ["Ge", 0.2514, 0.5014, 0.1761], ["Si", 0.4986, 0.2486, 0.1761], ["Ge", 0.7514, 0.0014, 0.1761], ["Si", 0.4986, 0.7486, 0.1761], ["Ge", 0.7514, 0.5014, 0.1761], ["Si", 0.1236, 0.1264, 0.1321], ["Si", 0.3764, 0.3736, 0.1321], ["Si", 0.1236, 0.6264, 0.1321], ["Si", 0.3764, 0.8736, 0.1321], ["Si", 0.6236, 0.1264, 0.1321], ["Si", 0.8764, 0.3736, 0.1321], ["Si", 0.6236, 0.6264, 0.1321], ["Si", 0.8764, 0.8736, 0.1321], ["Si", 0.9971, 0.006, 0.0885], ["Si", 0.2537, 0.2451, 0.087], ["Si", 0.002, 0.499, 0.086], ["Si", 0.2546, 0.7444, 0.0888], ["Si", 0.5042, 0.9992, 0.0874], ["Si", 0.7469, 0.2543, 0.086], ["Si", 0.5052, 0.4979, 0.088], ["Si", 0.7525, 0.7474, 0.0886], ["Ge", 0.1224, 0.3554, 0.0395], ["Si", 0.3921, 0.1352, 0.0423], ["Ge", 0.1344, 0.8818, 0.0478], ["Si", 0.3839, 0.621, 0.0443], ["Ge", 0.6325, 0.3899, 0.0377], ["Si", 0.864, 0.1214, 0.0427], ["Ge", 0.6069, 0.8477, 0.0436], ["Si", 0.8759, 0.6301, 0.0427], ["Si", 0.9689, 0.2428, 0.9928], ["Ge", 0.2896, 0.978, 0.0007], ["Si", 0.994, 0.7816, 0.0038], ["Ge", 0.2826, 0.4783, 0.9964], ["Si", 0.4919, 0.2764, 0.9947], ["Ge", 0.7504, 0.9646, 0.9999], ["Si", 0.4878, 0.7233, 0.9885], ["Ge", 0.7295, 0.5397, 0.976], ["Y", 0.611, 0.2125, 0.5399], ["O", 0.3698, 0.5694, 0.5741], ["Y", 0.8435, 0.0514, 0.8149], ["O", 0.871, 0.7316, 0.6616], ["O", 0.0693, 0.1803, 0.5638], ["O", 0.7113, 0.725, 0.7227], ["Y", 0.0397, 0.7311, 0.6321], ["Y", 0.5205, 0.0958, 0.7961], ["O", 0.9452, 0.917, 0.8599], ["O", 0.6681, 0.708, 0.8682], ["O", 0.0739, 0.734, 0.9629], ["O", 0.3571, 0.4951, 0.7363], ["O", 0.531, 0.1094, 0.7222], ["O", 0.7043, 0.9321, 0.6526], ["O", 0.8357, 0.0952, 0.705], ["Y", 0.2042, 0.1649, 0.8006], ["O", 0.1365, 0.3474, 0.735], ["O", 0.437, 0.5196, 0.4887], ["Y", 0.2352, 0.1913, 0.5266], ["O", 0.8746, 0.3759, 0.8431], ["O", 0.4182, 0.8698, 0.8864], ["Y", 0.3402, 0.0622, 0.8888], ["O", 0.2109, 0.7164, 0.6688], ["O", 0.0113, 0.1649, 0.9505], ["O", 0.8354, 0.1442, 0.8823], ["O", 0.1781, 0.1656, 0.8699], ["O", 0.1912, 0.4018, 0.8243], ["Y", 0.9003, 0.5971, 0.5367], ["Y", 0.3526, 0.7935, 0.8209], ["Y", 0.8057, 0.0988, 0.6288], ["O", 0.0478, 0.9202, 0.6764], ["Y", 0.007, 0.1982, 0.72], ["O", 0.8982, 0.8841, 0.9847], ["O", 0.1919, 0.7562, 0.8653], ["Y", 0.7136, 0.3928, 0.8006], ["Y", 0.8551, 0.5682, 0.7111], ["O", 0.2609, 0.3323, 0.4746], ["O", 0.922, 0.4255, 0.5732], ["Y", 0.1046, 0.8632, 0.5281], ["O", 0.1349, 0.1434, 0.4542], ["O", 0.013, 0.1921, 0.6468], ["O", 0.2569, 0.7548, 0.4911], ["Y", 0.5145, 0.0528, 0.655], ["Y", 0.0374, 0.7872, 0.8133], ["O", 0.5914, 0.0587, 0.5846], ["O", 0.2007, 0.8206, 0.7727], ["O", 0.0025, 0.1648, 0.7926], ["O", 0.4209, 0.6654, 0.9443], ["O", 0.8646, 0.3633, 0.7379], ["O", 0.9745, 0.4616, 0.4854], ["O", 0.3418, 0.9367, 0.6395], ["Y", 0.6957, 0.7541, 0.7943], ["O", 0.8784, 0.8739, 0.7754], ["O", 0.4129, 0.2034, 0.5515], ["O", 0.3741, 0.5856, 0.8514], ["O", 0.6533, 0.9426, 0.8205], ["Y", 0.016, 0.5235, 0.968], ["O", 0.5676, 0.3999, 0.8497], ["Y", 0.3629, 0.7291, 0.6224], ["O", 0.2167, 0.5399, 0.9479], ["Y", 0.179, 0.536, 0.7044], ["Y", 0.3887, 0.3596, 0.6012], ["O", 0.5315, 0.1117, 0.8721], ["O", 0.79, 0.2188, 0.5713], ["O", 0.3882, 0.3687, 0.9738], ["O", 0.5893, 0.4071, 0.7466], ["O", 0.3395, 0.0115, 0.818], ["Y", 0.0062, 0.2651, 0.8838], ["O", 0.5001, 0.6839, 0.6629], ["Y", 0.5381, 0.591, 0.7226], ["O", 0.9929, 0.9815, 0.4874], ["O", 0.5099, 0.779, 0.5741], ["O", 0.7273, 0.9819, 0.9423], ["O", 0.6187, 0.1315, 0.4574], ["O", 0.7007, 0.1887, 0.7912], ["O", 0.6789, 0.4549, 0.9259], ["O", 0.3979, 0.8544, 0.9838], ["O", 0.2051, 0.1044, 0.7237], ["O", 0.8954, 0.3603, 0.9763], ["O", 0.0294, 0.5962, 0.746], ["Y", 0.9281, 0.2759, 0.5283], ["O", 0.8508, 0.6068, 0.9429], ["Y", 0.0793, 0.3681, 0.6182], ["Y", 0.9253, 0.994, 0.9216], ["O", 0.3798, 0.2467, 0.7816], ["Y", 0.6913, 0.241, 0.7192], ["Y", 0.8519, 0.557, 0.8743], ["O", 0.6258, 0.6227, 0.4614], ["Y", 0.2436, 0.5319, 0.5205], ["O", 0.2349, 0.9827, 0.9458], ["Y", 0.1306, 0.0403, 0.6173], ["Y", 0.5372, 0.5764, 0.8949], ["Y", 0.327, 0.273, 0.7103], ["Y", 0.5508, 0.5993, 0.5443], ["O", 0.6861, 0.2387, 0.6495], ["O", 0.0235, 0.4529, 0.9042], ["O", 0.2155, 0.3752, 0.5616], ["O", 0.0244, 0.8989, 0.5897], ["Y", 0.013, 0.4399, 0.7887], ["O", 0.5009, 0.7108, 0.7795], ["O", 0.7896, 0.5758, 0.795], ["Y", 0.3947, 0.4352, 0.8031], ["O", 0.0136, 0.6046, 0.8373], ["O", 0.8234, 0.7275, 0.4891], ["O", 0.7026, 0.5256, 0.6658], ["Y", 0.6824, 0.727, 0.6383], ["Y", 0.442, 0.9608, 0.5557], ["Y", 0.6546, 0.2536, 0.8985], ["O", 0.7615, 0.2849, 0.487], ["O", 0.2402, 0.9916, 0.5521], ["Y", 0.2166, 0.9024, 0.7101], ["O", 0.4632, 0.9795, 0.4877], ["O", 0.4025, 0.2123, 0.6484], ["Y", 0.7409, 0.4109, 0.6117], ["O", 0.6241, 0.6702, 0.9703], ["O", 0.5784, 0.3995, 0.5703], ["O", 0.2529, 0.404, 0.6535], ["O", 0.0164, 0.5259, 0.6556], ["O", 0.1344, 0.603, 0.4504], ["Y", 0.2622, 0.7797, 0.9311], ["Y", 0.6123, 0.9076, 0.8878], ["Y", 0.1813, 0.5469, 0.8732], ["O", 0.7329, 0.6107, 0.5771], ["O", 0.0786, 0.6662, 0.5554], ["O", 0.5555, 0.2068, 0.9556], ["Y", 0.8468, 0.8907, 0.7061]]}, "structure_after_r2scan": {"lattice_angstrom": [[10.99, 0.0, 0.0], [0.0, 10.99, 0.0], [0.0, 0.0, 31.199]], "sites_fractional": [["Si", 0.0234, 0.0367, 0.4434], ["Si", 0.2274, 0.2502, 0.4338], ["Si", 0.0148, 0.5086, 0.4395], ["Si", 0.2216, 0.724, 0.4441], ["Si", 0.5132, 0.0264, 0.4442], ["Si", 0.7175, 0.2357, 0.4419], ["Si", 0.5058, 0.5364, 0.4437], ["Si", 0.7392, 0.7139, 0.4477], ["Ge", 0.1131, 0.3764, 0.3908], ["Si", 0.3759, 0.1303, 0.3979], ["Ge", 0.1166, 0.8761, 0.4015], ["Si", 0.3735, 0.6392, 0.3977], ["Ge", 0.6097, 0.3804, 0.4005], ["Si", 0.8724, 0.1335, 0.4003], ["Ge", 0.6266, 0.8715, 0.4056], ["Si", 0.8725, 0.622, 0.3983], ["Si", 0.9911, 0.2455, 0.3504], ["Ge", 0.2509, 0.9984, 0.354], ["Si", 0.9959, 0.7496, 0.3537], ["Ge", 0.2547, 0.505, 0.3519], ["Si", 0.497, 0.2512, 0.3523], ["Ge", 0.7509, 0.9976, 0.3554], ["Si", 0.503, 0.7561, 0.3538], ["Ge", 0.7482, 0.4971, 0.3532], ["Si", 0.1236, 0.1264, 0.3082], ["Si", 0.3764, 0.3736, 0.3082], ["Si", 0.1236, 0.6264, 0.3082], ["Si", 0.3764, 0.8736, 0.3082], ["Si", 0.6236, 0.1264, 0.3082], ["Si", 0.8764, 0.3736, 0.3082], ["Si", 0.6236, 0.6264, 0.3082], ["Si", 0.8764, 0.8736, 0.3082], ["Si", 0.9986, 0.0014, 0.2652], ["Si", 0.2514, 0.2486, 0.2652], ["Si", 0.9986, 0.5014, 0.2652], ["Si", 0.2514, 0.7486, 0.2652], ["Si", 0.4986, 0.0014, 0.2652], ["Si", 0.7514, 0.2486, 0.2652], ["Si", 0.4986, 0.5014, 0.2652], ["Si", 0.7514, 0.7486, 0.2652], ["Ge", 0.1236, 0.3736, 0.2211], ["Si", 0.3764, 0.1264, 0.2211], ["Ge", 0.1236, 0.8736, 0.2211], ["Si", 0.3764, 0.6264, 0.2211], ["Ge", 0.6236, 0.3736, 0.2211], ["Si", 0.8764, 0.1264, 0.2211], ["Ge", 0.6236, 0.8736, 0.2211], ["Si", 0.8764, 0.6264, 0.2211], ["Si", 0.9986, 0.2486, 0.1761], ["Ge", 0.2514, 0.0014, 0.1761], ["Si", 0.9986, 0.7486, 0.1761], ["Ge", 0.2514, 0.5014, 0.1761], ["Si", 0.4986, 0.2486, 0.1761], ["Ge", 0.7514, 0.0014, 0.1761], ["Si", 0.4986, 0.7486, 0.1761], ["Ge", 0.7514, 0.5014, 0.1761], ["Si", 0.1236, 0.1264, 0.1321], ["Si", 0.3764, 0.3736, 0.1321], ["Si", 0.1236, 0.6264, 0.1321], ["Si", 0.3764, 0.8736, 0.1321], ["Si", 0.6236, 0.1264, 0.1321], ["Si", 0.8764, 0.3736, 0.1321], ["Si", 0.6236, 0.6264, 0.1321], ["Si", 0.8764, 0.8736, 0.1321], ["Si", 0.9985, 0.0038, 0.0892], ["Si", 0.2541, 0.2432, 0.0875], ["Si", 0.0025, 0.4976, 0.0862], ["Si", 0.2551, 0.7433, 0.0897], ["Si", 0.505, 0.9976, 0.0876], ["Si", 0.7481, 0.2526, 0.0866], ["Si", 0.5063, 0.4949, 0.0888], ["Si", 0.7525, 0.7475, 0.0889], ["Ge", 0.1224, 0.3529, 0.04], ["Si", 0.3887, 0.1287, 0.0428], ["Ge", 0.133, 0.8775, 0.0489], ["Si", 0.3822, 0.6169, 0.0465], ["Ge", 0.6319, 0.3846, 0.0386], ["Si", 0.8663, 0.1193, 0.0437], ["Ge", 0.609, 0.8487, 0.0434], ["Si", 0.874, 0.6273, 0.0437], ["Si", 0.9691, 0.2424, 0.9948], ["Ge", 0.2876, 0.969, 0.0021], ["Si", 0.9929, 0.7772, 0.0057], ["Ge", 0.2816, 0.4744, 0.9988], ["Si", 0.4902, 0.2703, 0.9975], ["Ge", 0.7549, 0.9642, 0.0009], ["Si", 0.4882, 0.7162, 0.9922], ["Ge", 0.731, 0.5307, 0.9803], ["Y", 0.5984, 0.202, 0.5405], ["O", 0.3617, 0.5622, 0.5754], ["Y", 0.8408, 0.0362, 0.8161], ["O", 0.8592, 0.7237, 0.6617], ["O", 0.0629, 0.1782, 0.5671], ["O", 0.7069, 0.7079, 0.7257], ["Y", 0.029, 0.7278, 0.6325], ["Y", 0.5169, 0.0858, 0.7984], ["O", 0.9417, 0.9012, 0.8615], ["O", 0.6599, 0.6986, 0.8717], ["O", 0.0727, 0.7261, 0.9655], ["O", 0.3525, 0.4801, 0.7341], ["O", 0.5287, 0.0974, 0.7247], ["O", 0.6967, 0.9247, 0.6543], ["O", 0.8296, 0.0843, 0.7077], ["Y", 0.1986, 0.1586, 0.8033], ["O", 0.1284, 0.3411, 0.7383], ["O", 0.4328, 0.5153, 0.489], ["Y", 0.2252, 0.1837, 0.5275], ["O", 0.8739, 0.3649, 0.8458], ["O", 0.4166, 0.8562, 0.8877], ["Y", 0.338, 0.0459, 0.8897], ["O", 0.2018, 0.7076, 0.6688], ["O", 0.0092, 0.1668, 0.9519], ["O", 0.8381, 0.1324, 0.8826], ["O", 0.1693, 0.1352, 0.8716], ["O", 0.1559, 0.3659, 0.8327], ["Y", 0.8901, 0.5876, 0.5369], ["Y", 0.3503, 0.7795, 0.8228], ["Y", 0.8023, 0.0889, 0.6302], ["O", 0.0388, 0.9096, 0.6789], ["Y", 0.0029, 0.1871, 0.7217], ["O", 0.9009, 0.8826, 0.9863], ["O", 0.1944, 0.7407, 0.8662], ["Y", 0.7183, 0.3787, 0.8027], ["Y", 0.8524, 0.557, 0.7085], ["O", 0.258, 0.3279, 0.4769], ["O", 0.9084, 0.4146, 0.5738], ["Y", 0.0863, 0.8599, 0.5294], ["O", 0.1335, 0.1413, 0.4554], ["O", 0.0011, 0.1834, 0.6485], ["O", 0.2465, 0.753, 0.4947], ["Y", 0.5077, 0.049, 0.6563], ["Y", 0.0354, 0.774, 0.8139], ["O", 0.5777, 0.0511, 0.5863], ["O", 0.2012, 0.8084, 0.7735], ["O", 0.9987, 0.1441, 0.7924], ["O", 0.4238, 0.6575, 0.9475], ["O", 0.8559, 0.3564, 0.7405], ["O", 0.9757, 0.4558, 0.487], ["O", 0.3315, 0.9327, 0.6413], ["Y", 0.6903, 0.7368, 0.797], ["O", 0.8729, 0.8588, 0.7771], ["O", 0.3991, 0.1936, 0.5554], ["O", 0.3711, 0.5601, 0.854], ["O", 0.6457, 0.9273, 0.8215], ["Y", 0.014, 0.5193, 0.9701], ["O", 0.5734, 0.3871, 0.8521], ["Y", 0.3541, 0.7234, 0.623], ["O", 0.2162, 0.5349, 0.9499], ["Y", 0.1707, 0.5271, 0.7046], ["Y", 0.3778, 0.3529, 0.6025], ["O", 0.5301, 0.0999, 0.8745], ["O", 0.7792, 0.2048, 0.5715], ["O", 0.3891, 0.3665, 0.9771], ["O", 0.583, 0.3996, 0.7518], ["O", 0.3388, 0.9997, 0.819], ["Y", 0.0119, 0.2592, 0.8826], ["O", 0.4918, 0.6856, 0.6644], ["Y", 0.5371, 0.5787, 0.7209], ["O", 0.9845, 0.9943, 0.4908], ["O", 0.5035, 0.7729, 0.5762], ["O", 0.7297, 0.9768, 0.9434], ["O", 0.6168, 0.1311, 0.4586], ["O", 0.6988, 0.1761, 0.793], ["O", 0.6774, 0.445, 0.93], ["O", 0.3956, 0.8457, 0.9863], ["O", 0.1988, 0.0967, 0.7242], ["O", 0.8899, 0.3598, 0.9819], ["O", 0.0215, 0.5907, 0.7467], ["Y", 0.9176, 0.2638, 0.5288], ["O", 0.848, 0.5997, 0.9455], ["Y", 0.0671, 0.3586, 0.6177], ["Y", 0.9308, 0.9904, 0.9218], ["O", 0.3754, 0.2436, 0.7849], ["Y", 0.6862, 0.2284, 0.7213], ["Y", 0.8503, 0.5466, 0.8771], ["O", 0.6226, 0.621, 0.4634], ["Y", 0.2401, 0.5186, 0.5187], ["O", 0.233, 0.9699, 0.9474], ["Y", 0.1229, 0.0351, 0.6186], ["Y", 0.5355, 0.5622, 0.8986], ["Y", 0.3187, 0.2693, 0.7129], ["Y", 0.5417, 0.5923, 0.5452], ["O", 0.6849, 0.2295, 0.6516], ["O", 0.0198, 0.4436, 0.9082], ["O", 0.2062, 0.3698, 0.5623], ["O", 0.0093, 0.9001, 0.5919], ["Y", 0.0043, 0.4338, 0.7902], ["O", 0.4975, 0.6746, 0.7834], ["O", 0.7886, 0.5651, 0.8035], ["Y", 0.4192, 0.4323, 0.8012], ["O", 0.0152, 0.5921, 0.8394], ["O", 0.8194, 0.7264, 0.491], ["O", 0.6882, 0.5154, 0.6668], ["Y", 0.6719, 0.7234, 0.6371], ["Y", 0.4295, 0.9541, 0.5568], ["Y", 0.6554, 0.2415, 0.901], ["O", 0.7523, 0.2878, 0.489], ["O", 0.2268, 0.9835, 0.5545], ["Y", 0.2101, 0.8941, 0.711], ["O", 0.4586, 0.9901, 0.4903], ["O", 0.4072, 0.216, 0.6525], ["Y", 0.7293, 0.4002, 0.6121], ["O", 0.6249, 0.661, 0.9762], ["O", 0.5675, 0.3896, 0.5715], ["O", 0.2364, 0.3903, 0.6543], ["O", 0.0036, 0.5164, 0.6574], ["O", 0.1325, 0.5995, 0.4528], ["Y", 0.2619, 0.7654, 0.9329], ["Y", 0.6117, 0.8953, 0.8896], ["Y", 0.1784, 0.5274, 0.8746], ["O", 0.7222, 0.6015, 0.5779], ["O", 0.0579, 0.6671, 0.5594], ["O", 0.5544, 0.2016, 0.9582], ["Y", 0.8393, 0.88, 0.7081]]}, "definitions": "The barrier for holes is the channel's valence edge less the insulator's, and that for electrons is the insulator's conduction edge less the channel's. By our own rule, the glass's valence edge passes over one filled level for every 20 anions, which in oxides usually puts it 0.2 to 0.7 eV under the highest, and with nitrogen can put it further. Its conduction edge passes over up to as many empty levels that are spread over fewer than ten atoms.", "run_times": ["r²SCAN and HSE06 on the channel's crystal in our DFT code (8 atoms): 120 s on 16 vCPUs (Intel Xeon).", "melt, quench and vibrations of the glass with PET-MAD, 6 runs (100 atoms): 794 to 1,457 s each on 4 vCPUs (AMD EPYC, Intel Xeon).", "r²SCAN relaxation of the glass in our DFT code, 6 runs (100 atoms): 71 to 793 s each on 16 vCPUs (AMD EPYC, Intel Xeon).", "levels of the glass in our DFT code, once with HSE06 and twice with dielectric-dependent PBE0, 6 runs (100 atoms): 268 to 374 s each on 16 vCPUs (AMD EPYC, Intel Xeon).", "melt and quench of the insulator on the channel with PET-MAD, 10 runs (214 atoms): 594 to 1,155 s each on 16 vCPUs (AMD EPYC, Intel Xeon).", "r²SCAN relaxation of the stack in our DFT code, 10 runs (214 atoms): 124 to 294 s each on 16 vCPUs (AMD EPYC, Intel Xeon)."]}